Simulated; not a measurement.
{"formula": "Li3MnSb4O12", "space_group": "P1", "property": "Mössbauer parameters", "of": {"nucleus": "121Sb"}, "method": {"name": "r²SCAN", "program": "dft", "known_error": "In our tests its isomer shifts missed 16 measured ones by 0.5 mm/s on average, and its quadrupole couplings missed 83 measured ones of various elements, three of them Sb's, by 10% in the median."}, "notes": ["The parameters are for atoms at rest. Velocities are for the γ ray of 37.13 keV. They are calculated without the U, on the structure and in the magnetic order that r²SCAN+U gave. The coupling is eQVzz, for the ground level's tabulated quadrupole moment Q of −543 mb (Stone, IAEA, INDC(NDS)-0833, 2021). A site's number counts its element's sites in the structure's order.", "The hyperfine field rests on the calculated magnetic order, leaves out its orbital and dipolar parts, and isn't given as a value. At Sb in Pd₂MnSb it was 15% too large (Phys. Rev. C 13, OSTI 7362589).", "The isomer shift is against InSb, from the density at the nucleus by a straight line that is fitted to the measured shifts of 16 sites. In our tests that line put InSb itself at +0.47 mm/s, and not at zero. How well it ranks similar crystals hasn't been tested.", "Spin–orbit coupling is left out, which can move the gradients at and beside Sb. In our tests it moved some heavy elements' by next to nothing, and Bi's in Bi₂Se₃ by over half.", "The gradients are those of the magnetic state, whose order, uneven filling of the orbitals or slight distortion can give a site a gradient or an asymmetry that the structure's symmetry forbids.", "Where the asymmetry is near 1, the signs and Vzz's axis say little.", "The remaining notes are on the crystal's structure and ground state.", "r²SCAN+U can choose the wrong magnetic order, or give one to a crystal that really has none."], "caution": "The crystal's structure or ground state is in some doubt; see the notes after the results.", "structure": {"cell": {"a": 5.237, "b": 5.516, "c": 7.617, "alpha": 85.92, "beta": 89.97, "gamma": 89.97}, "sites": [["Li", "1a", 0, 0, 0], ["Li", "1a", 0.0006, 0.0048, 0.4985], ["Li", "1a", 0.4971, 0.5169, 0.0035], ["Mn", "1a", 0.498, 0.506, 0.495], ["Sb", "1a", 0.4991, 0.9506, 0.2115], ["Sb", "1a", 0.5011, 0.9396, 0.7221], ["Sb", "1a", 0.9965, 0.4414, 0.2109], ["Sb", "1a", 0.9986, 0.4364, 0.7245], ["O", "1a", 0.1331, 0.4185, 0.9666], ["O", "1a", 0.1776, 0.1203, 0.2712], ["O", "1a", 0.1991, 0.7335, 0.6407], ["O", "1a", 0.3014, 0.2365, 0.6439], ["O", "1a", 0.3174, 0.6213, 0.2635], ["O", "1a", 0.3663, 0.9184, 0.9657], ["O", "1a", 0.6233, 0.9138, 0.4632], ["O", "1a", 0.6704, 0.6062, 0.7673], ["O", "1a", 0.6902, 0.2506, 0.1392], ["O", "1a", 0.8006, 0.7439, 0.1388], ["O", "1a", 0.8263, 0.1083, 0.7711], ["O", "1a", 0.8788, 0.4152, 0.4641]], "relaxed_in": "r²SCAN+U (U = 1.7 eV on Mn)", "starting_structure": "a calculated one from the Alexandria database"}, "values": {"sites": {"Sb1": {"isomer_shift_mm_per_s": 5.58, "quadrupole_coupling_mm_per_s": -0.59, "Vzz_1e21_V_per_m2": 1.34, "asymmetry": 0.73, "Vzz_axis": "towards a neighbouring O", "contact_hyperfine_field_T": null}, "Sb2": {"isomer_shift_mm_per_s": 4.7, "quadrupole_coupling_mm_per_s": -0.52, "Vzz_1e21_V_per_m2": 1.18, "asymmetry": 0.12, "Vzz_axis": "towards a neighbouring O", "contact_hyperfine_field_T": null}, "Sb3": {"isomer_shift_mm_per_s": 5.74, "quadrupole_coupling_mm_per_s": 0.57, "Vzz_1e21_V_per_m2": -1.29, "asymmetry": 0.45, "Vzz_axis": "at 25° to its shortest bond (to O)", "contact_hyperfine_field_T": null}, "Sb4": {"isomer_shift_mm_per_s": 4.85, "quadrupole_coupling_mm_per_s": 0.55, "Vzz_1e21_V_per_m2": -1.26, "asymmetry": 0.84, "Vzz_axis": "towards a neighbouring O", "contact_hyperfine_field_T": null}}, "mean_isomer_shift_mm_per_s": 5.22}, "ground_state": {"method": "r²SCAN+U", "program": "dft", "energy_above_hull_meV_per_atom": 74, "magnetic_order": "antiferromagnetic", "kind_of_order_is_decided_in_this_method": false}, "notes_on_the_results": {"notes": ["At Sb1 the calculation gives a contact hyperfine field of size 3.4 T.", "At Sb2 the calculation gives a contact hyperfine field of size 1.6 T.", "At Sb3 the calculation gives a contact hyperfine field of size 1.5 T.", "At Sb4 the calculation gives a contact hyperfine field of size 1.6 T.", "By Löwdin's projections, Sb1's valence shell holds 1.08 s and 1.77 p electrons, of which the p orbital along the axis of Vzz holds 0.58 electrons, and the two across it 0.59 each on average; Sb3's valence shell holds 1.07 s and 1.76 p electrons, of which the p orbital along the axis of Vzz holds 0.59 electrons, and the two across it 0.59 each on average; Sb4's valence shell holds 1.11 s and 1.76 p electrons, of which the p orbital along the axis of Vzz holds 0.59 electrons, and the two across it 0.59 each on average. These counts move charge from anions to cations, so they compare only between sites with like neighbours, and to about 0.03 electron. In our tests an imbalance of under 0.2 electron followed the gradient poorly. In a few test crystals an s electron was worth about −19 mm/s of shift, and a p electron +1.", "The remaining notes are on the crystal's structure and ground state.", "The magnetic order is undecided, since the lowest states are too close to rank with confidence.", "The electrons with a U may settle in several states, and this is the lowest that a search found in this cell.", "The ground state's Fermi level lies about 1.5 eV above a gap of about 0.8 eV, with 2 electrons between them for every 40 atoms.", "The crystal comes out as a metal with its U, which suits insulators: a U favours moments, and an order of charges or orbitals that would open a gap can be missed."]}, "run_times": {"this_property": ["r²SCAN single point, 4 runs (40 atoms, spin-polarised): from 32 s (3×3×3 k-mesh) to 13 min (245 k-points) on 16 vCPUs, summing to 27 min.", "r²SCAN single point with electric field gradients, 2 runs (40 atoms, spin-polarised): 4.4 min (150 k-points) and 13 min (294 k-points) on 16 vCPUs (Intel Xeon).", "Together these used 12 vCPU-hours."]}}